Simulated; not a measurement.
{"formula": "Ba2La2CoW2O12", "space_group": "R-3m", "property": "orbital make-up of the electronic states", "method": {"name": "r²SCAN+U (U = 2.3 eV on Co and 3 eV on W), with Löwdin's projections of the states", "program": "our DFT code", "known_error": "In our tests on eleven compounds of Cr to Ni, VASP's U, which acts on other orbitals than our DFT code's, gave the d states 1 to 9 points more of the valence edge, in one made the lowest empty state another band's, and moved the d states' centre up by up to 0.4 eV and the anion's p down by up to 0.6 in the five where those were compared, while another choice of orbitals often changes a share by 10 to 60% of itself."}, "notes": ["Our DFT code projects the states on free atoms' orbitals, made orthogonal by Löwdin's method, and our own script averages over energy, so counts and shares are approximate.", "A shell's centre is the mean energy of the middle 80% of its filled states, over all its element's atoms, and its marks are the means around their 10% and 90% points. Its count includes its share of the bonds, so a formally empty shell has one too.", "What a shell has below the lowest energy that is counted, as in the 2s bands of N, O and F, is left out, so its count can be short.", "Energies are from the valence-band top, and states are counted down to −12 eV, or −17 for Ba 5p. A shell may have gaps between its marks, so its centre is a mean and needn't be a level. Weight in a distant band can pull a mark far out, and the centre too.", "The U lowers the filled states of the shell that it acts on and raises the empty ones, so these figures depend on its size.", "The shares of the highest filled and the lowest empty state are means over any states that are degenerate with them. Those within 0.3 eV can differ, since a flatter band nearby can outweigh that state.", "The rest of the states lies in shells that aren't named, such as most elements' outer s, or in no orbital, as between the atoms. Most metals' empty p shells aren't projected on, so their neighbours' counts and shares take in part of that weight.", "The empty d shell of Ba is projected on for the shares, and not for the counts.", "The d shells of Ba and La are wide enough to take in part of the neighbours' states, so their weight in the filled states can be too high.", "The f shell of La is empty in the free atom, so its count is mixed in from other states, and its weight in the filled states depends much on the projection.", "r²SCAN puts the empty f levels of La too low, so their share of the lowest empty states can be too high.", "These states are calculated without spin–orbit coupling, which would split Ba 5p and W 5d.", "The remaining notes are on the crystal's structure and ground state.", "In our tests on oxides, the gap in r²SCAN with a U missed measured ones by 0.5 eV on average, and was about as often too wide as too narrow.", "r²SCAN+U can choose the wrong magnetic order, or give one to a crystal that really has none."], "caution": "The crystal's structure or ground state is in some doubt; see the notes after the results.", "values": {"filled_shells": {"Ba 5p": {"electrons_per_atom": 5.9, "centre_eV": -11.85, "lower_mark_eV": -12.2, "upper_mark_eV": -10.6}, "La 5d": {"electrons_per_atom": 1.1, "centre_eV": -3.71, "lower_mark_eV": -5.8, "upper_mark_eV": -1.8}, "La 4f": {"electrons_per_atom": 0.2, "centre_eV": -2.61, "lower_mark_eV": -5.1, "upper_mark_eV": -1.4}, "Co 3d": {"electrons_per_atom": 7.1, "centre_eV": -2.58, "lower_mark_eV": -5.6, "upper_mark_eV": -0.3}, "W 5d": {"electrons_per_atom": 3.0, "centre_eV": -5.32, "lower_mark_eV": -6.1, "upper_mark_eV": -4.0}, "O 2p": {"electrons_per_atom": 5.0, "centre_eV": -3.33, "lower_mark_eV": -5.7, "upper_mark_eV": -1.5}}, "shares_within_0.3_eV_of_the_valence_band_top_percent": {"Co 3d": 70, "O 2p": 27, "La 5d": 1, "W 5d": 1, "the rest": 1}, "shares_within_0.3_eV_of_the_conduction_band_bottom_percent": {"W 5d": 54, "O 2p": 18, "La 5d": 8, "Co 3d": 6, "La 4f": 5, "Ba 5d": 4, "the rest": 5}, "shares_of_the_highest_filled_state_percent": {"Co 3d": 68, "O 2p": 30, "La 5d": 1, "the rest": 1}, "shares_of_the_lowest_empty_state_percent": {"W 5d": 38, "Co 3d": 30, "O 2p": 13, "La 5d": 4, "Ba 5d": 4, "La 4f": 4, "the rest": 9}, "other_spins_edge_below_the_valence_band_top_eV": 0.33, "other_spins_edge_above_the_conduction_band_bottom_eV": 0.14, "top_and_bottom_have_opposite_spins": false}, "structure": {"cell": {"a": 5.669, "c": 27.461}, "sites": [["Ba", "6c", 0, 0, 0.1334], ["La", "6c", 0, 0, 0.294], ["Co", "3a", 0, 0, 0], ["W", "6c", 0, 0, 0.4191], ["O", "18h", 0.1543, 0.8457, 0.6281], ["O", "18h", 0.1677, 0.8323, 0.2157]], "relaxed_in": "r²SCAN+U (U = 2.3 eV on Co and 3 eV on W)", "starting_structure": "a calculated one from the Open Quantum Materials Database"}, "ground_state": {"method": "r²SCAN+U", "program": "our DFT code", "energy_above_hull_meV_per_atom": 25, "magnetic_order": "ferromagnetic", "kind_of_order_is_decided_in_this_method": false}, "notes_on_the_results": {"notes": ["The highest energy at which Ba 5p holds most of the states is −11.49 eV, and the next band begins 4.80 eV above that.", "The remaining notes are on the crystal's structure and ground state.", "The magnetic order is undecided, since the lowest states are too close to rank with confidence.", "The electrons with a U may settle in several states, and this is the lowest that a search found in this cell."]}, "run_times": {"this_property": ["Our DFT code, r²SCAN+U single point with density of states, 2 runs (19 atoms, 5×5×5 k-mesh, 12×12×12 k-mesh for the density of states, spin-polarised): 63 to 81 s each on 16 vCPUs (AMD EPYC).", "Of these, the runs added for the analysis of the shells (methods run: r²SCAN+U) used 17 vCPU-minutes.", "Of these, the runs added for the analysis of the band edges (methods run: r²SCAN+U) used 22 vCPU-minutes.", "A calculation may also rest on runs that weren't added for it."]}}